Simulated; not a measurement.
{"formula": "FrTl(SO4)2", "space_group": "R-3", "property": "spin–orbit splittings at the band edges", "method": {"name": "r²SCAN with spin–orbit coupling", "program": "dft", "known_error": "In our tests on 11 semiconductors with no atom heavier than tellurium, r²SCAN's split-off energies were typically 5% under the measured ones (in Carrier and Wei, arXiv:cond-mat/0403409), while its gaps are usually too narrow, and its spin splittings have had only one test against measurement (Sakano et al., arXiv:1205.3005)."}, "notes": ["The bands, and so the gap, were made self-consistent with spin–orbit coupling, with no atom moved.", "The crystal has an inversion, which with time reversal keeps every level twofold, so no band's spins are split.", "Coordinates of k are in the reciprocal axes of the conventional cell.", "The remaining notes are on the crystal's structure and ground state.", "Nearly all the compounds of Fr from which the hull is built are copies of like elements' compounds, so a missing competing phase is likelier than usual.", "The gap in r²SCAN is typically 20 to 30% too narrow, by our tests."], "structure": {"cell": {"a": 5.034, "c": 27.426}, "sites": [["Fr", "3a", 0, 0, 0], ["Tl", "3b", 0, 0, 0.5], ["S", "6c", 0, 0, 0.2334], ["O", "6c", 0, 0, 0.2864], ["O", "18f", 0.0051, 0.2819, 0.2151]], "relaxed_in": "r²SCAN", "starting_structure": "a guess, made by putting other elements into another crystal's structure, with its cell estimated from like compounds, by learned potentials and a fit to DFT's volumes"}, "values": {"r²SCAN_gap_without_the_coupling_eV": 3.13, "r²SCAN_gap_with_the_coupling_eV": 3.1, "valence_top_at": "zone-boundary point k = (0, 0, 1.5)", "conduction_bottom_at": "Γ", "valence_spin_splitting_meV": 0, "valence_spin_splitting_coefficient_α_eV_Å": 0, "conduction_spin_splitting_meV": 0, "conduction_spin_splitting_coefficient_α_eV_Å": 0}, "ground_state": {"method": "r²SCAN", "program": "dft", "energy_above_hull_meV_per_atom": 0, "magnetic_order": "none"}, "notes_on_the_results": {"notes": ["Without the coupling, neither edge is a threefold level that lies clear of the other bands, so no split-off energy is given."]}, "run_times": {"this_property": ["r²SCAN+SOC single point with band energies (12 atoms, 49 k-points, with a search for the band edges over many further k-points): 72 s on 16 vCPUs (Intel Xeon)."]}}